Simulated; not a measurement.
{"formula": "Cu3Zn4Al", "space_group": "C2/m", "property": "relaxed structure and formation energy", "method": {"name": "r²SCAN", "program": "dft", "known_error": "On alloys and other crystals with few anions or none in our tests, it missed measured formation enthalpies by 0.05 eV per atom and volumes by 1.5% on average. Its competing phases and elements may have used any of our builds. Put on one zero, their energies agreed within 0.13 meV per atom in nine of ten, but about one magnetic run in fifty ended in another state."}, "notes": ["The hull is built from a list of measured and predicted phases of these elements, in the same method. Most of those were relaxed by a learned potential and then loosely by DFT, which in a few left the potential's cell as it was.", "In our tests the cohesive energies of 22 transition metals missed by 0.4 eV per atom on average, and a compound carries its elements' errors in proportion.", "The states at the Fermi level are averaged over about 0.1 eV.", "A label such as Cu1 counts that element's sites, in the structure's order.", "The formation energy is relative to fcc Cu, hcp Zn and fcc Al.", "Our list of phases has no other structure of this formula, so none was compared."], "values": {"formation_energy_eV_per_atom": -0.11, "energy_above_hull_meV_per_atom": 37, "cohesive_energy_eV_per_atom": 2.75, "band_gap_eV": 0.0, "states_at_fermi_level_per_eV_per_atom": 0.18, "unenhanced_sommerfeld_coefficient_mJ_per_K2_per_mol_of_atoms": 0.43, "density_g_per_cm3": 7.7, "volume_Å3_per_atom": 12.91, "magnetic_order": "none", "dimensions_of_bonding": 3, "is_polar": false, "nearest_neighbours_Å": {"Cu–Zn": 2.54, "Cu–Al": 2.55, "Zn–Zn": 2.57}, "neighbours": {"Cu1": "4 Zn at 2.54 Å, 4 Al at 2.58 Å and 4 Cu (2 at 2.75 and 2 at 2.81 Å) [cuboctahedron]", "Cu2": "2 Al at 2.55 Å, 7 Zn at 2.56 to 2.75 Å and 3 Cu (1 at 2.75 and 2 at 2.81 Å) [anticuboctahedron]", "Zn1": "9 Zn at 2.57 to 2.81 Å and 3 Cu (2 at 2.57 and 1 at 2.75 Å) [cuboctahedron]", "Zn2": "6 Cu (2 at 2.54, 2 at 2.56 and 2 at 2.61 Å), 5 Zn (2 at 2.65, 1 at 2.71 and 2 at 2.81 Å) and 1 Al at 2.77 Å [anticuboctahedron]", "Al": "8 Cu (4 at 2.55 and 4 at 2.58 Å), 2 Zn at 2.77 Å and 2 Al at 2.81 Å [cuboctahedron]"}, "lowest_mixture_of_other_formulas": [{"formula": "Cu5Zn8", "space_group": "I-43m", "share_of_atoms": 0.438, "formation_energy_eV_per_atom": -0.126, "structure_is_from": "the Materials Project"}, {"formula": "Cu2ZnAl2", "space_group": "P-3m1", "share_of_atoms": 0.312, "formation_energy_eV_per_atom": -0.2, "structure_is_from": "our own calculations"}, {"formula": "Cu17Zn35", "space_group": "P1", "share_of_atoms": 0.25, "formation_energy_eV_per_atom": -0.115, "structure_is_from": "the Materials Project"}], "energy_above_that_mixture_meV_per_atom": 37}, "structure": {"cell": {"a": 17.383, "b": 2.811, "c": 4.337, "beta": 102.87}, "sites": [["Cu", "2a", 0, 0, 0], ["Cu", "4i", 0.1235, 0, 0.5216], ["Zn", "4i", 0.2529, 0, 0.2553], ["Zn", "4i", 0.3768, 0, -0.0279], ["Al", "2d", 0, 0.5, 0.5]], "relaxed_in": "r²SCAN", "before_relaxation": {"source": "a calculated one from the Alexandria database", "space_group": "C2/m", "cell": {"a": 17.831, "b": 2.722, "c": 4.605, "beta": 104.36}, "sites": [["Cu", "2a", 0, 0, 0], ["Cu", "4i", 0.122, 0, 0.4703], ["Zn", "4i", 0.2531, 0, 0.2576], ["Zn", "4i", 0.3761, 0, 0.0182], ["Al", "2d", 0, 0.5, 0.5]]}}, "notes_on_the_results": {"notes": ["DFT reaches this structure both by itself and after a learned potential has taken the relaxation's first steps. No distortion of lower symmetry was looked for, except any that an order of spins or orbitals brings, so the crystal may be unstable against one.", "The relaxed crystal is itself among the listed phases, one from Alexandria.", "No lower state came from starting with parallel spins."]}, "run_times": {"relaxation_and_ground_state": ["The learned potential PET-MAD, first guess at the structure, which DFT may not use (8 atoms): 12 s on 4 vCPUs (AMD EPYC).", "r²SCAN single point, 6 runs (8 atoms): from 6 s (360 k-points, light settings) to 17 s (960 k-points) on 4 vCPUs, summing to 59 s.", "r²SCAN relaxation, 4 runs (8 atoms): from 20 s (405 k-points, 7 steps) to 49 s (405 k-points, 15 steps) on 4 vCPUs, summing to 2.4 min.", "r²SCAN single point with band energies (8 atoms, 405 k-points, bands at 590 k-points): 18 s on 4 vCPUs (AMD EPYC 9R45).", "Together these used 15 vCPU-minutes."]}}